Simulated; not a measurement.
{"formula": "Sr2TiIrO6", "space_group": "C2/m", "property": "orbital make-up of the electronic states", "method": {"name": "r²SCAN, with Löwdin's projections of the states", "program": "our DFT code", "known_error": "In our tests on 61 crystals, our DFT code and VASP agreed within 0.05 eV on a centre and 1 point on a share nine times in ten, but another choice of orbitals often changes a share by 10 to 60% of itself, and typically moves a centre by 0.1 eV, or by 0.3 for an early metal's d and 0.7 for a metal's p."}, "notes": ["Our DFT code projects the states on free atoms' orbitals, made orthogonal by Löwdin's method, and our own script averages over energy, so counts and shares are approximate.", "A shell's centre is the mean energy of the middle 80% of its filled states, over all its element's atoms, and its marks are the means around their 10% and 90% points. Its count includes its share of the bonds, so a formally empty shell has one too.", "What a shell has below the lowest energy that is counted, as in the 2s bands of N, O and F, is left out, so its count can be short.", "Energies are from the Fermi level, and states are counted down to −12 eV. A shell may have gaps between its marks, so its centre is a mean and needn't be a level. Weight in a distant band can pull a mark far out, and the centre too.", "Densities of states are of both spins, and are converged to about 5%, except beside narrow peaks and in dips. Those at the Fermi level are averaged over about 0.1 eV, so beside a steep edge they take in its tail.", "The rest of the states lies in shells that aren't named, such as most elements' outer s, or in no orbital, as between the atoms. Most metals' empty p shells aren't projected on, so their neighbours' counts and shares take in part of that weight.", "The empty d shell of Sr is projected on for the shares, and not for the counts.", "The d shell of Sr is wide enough to take in part of the neighbours' states, so its weight at the Fermi level can be too high.", "These states are calculated without spin–orbit coupling, which would split Ir 5d.", "The remaining notes are on the crystal's structure and ground state.", "Without a U, r²SCAN can turn an insulating oxide or halide with moments into a metal.", "r²SCAN can give a metal moments that are too large, or that the real one lacks, and can choose the wrong order."], "caution": "The crystal's structure or ground state is in some doubt; see the notes after the results.", "structure": {"cell": {"a": 9.602, "b": 5.538, "c": 5.563, "beta": 125.4}, "sites": [["Sr", "4i", 0.2498, 0, 0.7505], ["Ti", "2a", 0, 0, 0], ["Ir", "2d", 0, 0.5, 0.5], ["O", "4i", 0.2474, 0, 0.2802], ["O", "8j", 0.0167, 0.2477, 0.7695]], "relaxed_in": "r²SCAN", "starting_structure": "a calculated one, made by putting other elements into a structure from the Materials Project or the Crystallography Open Database and relaxing it with the learned potential PET-OMat"}, "values": {"filled_shells": {"Ti 3d": {"electrons_per_atom": 2.1, "centre_eV": -4.78, "lower_mark_eV": -7.0, "upper_mark_eV": -1.6}, "Ir 5d": {"electrons_per_atom": 6.6, "centre_eV": -3.96, "lower_mark_eV": -7.0, "upper_mark_eV": -0.3}, "O 2p": {"electrons_per_atom": 5.1, "centre_eV": -4.14, "lower_mark_eV": -6.7, "upper_mark_eV": -1.9}}, "states_at_the_fermi_level_per_eV_per_atom": 0.28, "mean_states_per_eV_per_atom_in_ranges_from_the_fermi_level": {"−1.5 to 0 eV": 0.32, "−0.3 to 0 eV": 0.42, "0 to 0.3 eV": 0.24, "0 to 1.5 eV": 0.067}, "shares_at_the_fermi_level_percent": {"Ir 5d": 54, "O 2p": 40, "Sr 4d": 3, "Ti 3d": 2, "the rest": 2}, "states_at_the_fermi_level_per_eV_per_atom_of_its_element": {"Sr 4d": 0.035, "Ti 3d": 0.049, "Ir 5d": 1.53, "O 2p": 0.19}}, "ground_state": {"method": "r²SCAN", "program": "our DFT code", "energy_above_hull_meV_per_atom": 0, "magnetic_order": "ferromagnetic"}, "notes_on_the_results": {"notes": ["Within 1.5 eV of the Fermi level the density of states, per eV and atom and averaged over about 0.1 eV, is highest (0.48) at −0.30 eV. It stays above half of that from −1.03 to +0.13 eV. Within 1.5 eV of the Fermi level it is lowest (0.000) at +1.10 eV.", "The remaining notes are on the crystal's structure and ground state.", "The crystal's relaxation began in space group P-1 with 10 atoms in the primitive cell, and ended within 0.03 Å of the higher symmetry of space group C2/m.", "The moments vanish in a run with spin–orbit coupling, so the magnetic order that is given may exist only without it."]}, "run_times": {"this_property": ["Our DFT code, r²SCAN single point with density of states, 2 runs (10 atoms, 8×8×8 k-mesh, 15×15×15 k-mesh for the density of states, spin-polarised): 2.2 to 2.3 min each on 16 vCPUs (AMD EPYC).", "Of these, the runs added for the analysis of the shells (methods run: r²SCAN) used 37 vCPU-minutes.", "Of these, the runs added for the analysis of the Fermi level (methods run: r²SCAN) used 35 vCPU-minutes.", "A calculation may also rest on runs that weren't added for it."]}}